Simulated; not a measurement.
{"formula": "Sb8Se3S9", "space_group": "P-1", "property": "point defect", "of": {"defect": "Se on S's site", "site": ["S", "2i", 0.0633, 0.0613, 0.3783]}, "method": {"name": "HSE06 supercell at one k-point, with the atoms held where r²SCAN+rVV10 left them after a search in PBEsol, and corrected for its size", "program": "VASP 6.6.1, with our DFT code for the band gap and the permittivities, and pydefect 0.10.1 for the correction", "known_error": "This sort of defect wasn't checked systematically, but donors' levels deeper than 0.1 eV were 0.3 eV from measured ones on average, and anion vacancies' 0.5 eV."}, "notes": ["An electron that might trap itself beside it wasn't sought. Only the nearest neighbours are listed, so longer bonds may be left out.", "The remaining notes are on the crystal's structure and ground state.", "The gap in r²SCAN+rVV10 is typically 20 to 30% too narrow, by our tests."], "caution": "Some of these results are doubtful; see the notes after them.", "values": {"host_band_gap_eV": 1.68, "stable_charges": [2, 0, -2], "transition_levels": [{"charges": "+2/0", "above_valence_band_eV": 0.16, "below_conduction_band_eV": 1.52}, {"charges": "0/-2", "above_valence_band_eV": 1.52, "below_conduction_band_eV": 0.16}]}, "structure": {"cell": {"a": 7.746, "b": 11.295, "c": 12.222, "alpha": 90.31, "beta": 108.35, "gamma": 90}, "sites": [["Sb", "2i", 0.0511, 0.4671, 0.3536], ["Sb", "2i", 0.113, 0.3342, 0.9701], ["Sb", "2i", 0.1396, 0.8228, 0.5312], ["Sb", "2i", 0.2049, 0.96, 0.1508], ["Sb", "2i", 0.3083, 0.0334, 0.8532], ["Sb", "2i", 0.3606, 0.168, 0.473], ["Sb", "2i", 0.3928, 0.6721, 0.0293], ["Sb", "2i", 0.4448, 0.5336, 0.6462], ["Se", "2i", 0.0186, 0.1958, 0.7832], ["Se", "2i", 0.0961, 0.8691, 0.944], ["Se", "2i", 0.2711, 0.3048, 0.2863], ["S", "2i", 0.0633, 0.0613, 0.3783], ["S", "2i", 0.1461, 0.3757, 0.5458], ["S", "2i", 0.187, 0.5591, 0.1204], ["S", "2i", 0.2284, 0.6893, 0.7044], ["S", "2i", 0.3143, 0.4431, 0.8739], ["S", "2i", 0.3492, 0.6203, 0.4515], ["S", "2i", 0.3983, 0.1231, 0.0468], ["S", "2i", 0.4345, 0.9414, 0.6212], ["S", "2i", 0.4776, 0.8063, 0.2051]], "relaxed_in": "r²SCAN+rVV10", "starting_structure": "an ordered model of a disordered alloy, made by putting other elements into a structure from the Materials Project or the Crystallography Open Database and relaxing it with the learned potential PET-OMat"}, "ground_state": {"method": "r²SCAN+rVV10", "program": "our DFT code", "energy_above_hull_meV_per_atom": 4, "magnetic_order": "none"}, "notes_on_the_results": {"notes": ["Charges from +2 to −2 were calculated, in a supercell of 80 atoms whose images lie 12.2 Å apart. There, at one mean-value k-point, away from Γ, VASP relaxed 18 defect structures with PBEsol, and then, with r²SCAN+rVV10, the best at each charge that the defect held. A relaxation stops, often at its first step in the second functional, once it is predicted to gain under 4 meV more in the first or 8 meV in the second, and that gain is counted. One that runs out of steps may have up to 50 meV left. The size correction (after Kumagai and Oba) uses a static permittivity of 12 to 106 by axis. Of three sites it is on the one that is lowest at a charge of 0, by 0.03 and 0.07 eV in PBEsol. Its other charges were started only there, and on another site its levels may differ. Of the nine sites that S has, only three were calculated.", "VASP then ran HSE06 on four of the defect's structures and on the perfect cell, with the atoms held. Those are the states that were stable in r²SCAN or might become so, and the hybrid hasn't tested any other charge. The valence-band top is the perfect cell's highest level, moved by r²SCAN's step from its k-point to the true top, and the gap of 1.7 eV is HSE06's by our DFT code. These values leave out spin–orbit coupling, which narrows the ground state's gap by 0.04 eV.", "As the Fermi level rises through the gap, the defect's charge goes from +2 to 0, then −2. (+2/0) lies 0.16 eV above the valence-band top and 1.52 eV below the conduction-band bottom. It takes more than one electron at once (negative U), and there the charge +1 lies at most 0.16 eV higher (as 0 with a free hole). (0/−2) lies 1.52 eV above the valence-band top and 0.16 eV below the conduction-band bottom. It takes more than one electron at once (negative U), and there the charge −1 lies 0.47 eV higher.", "Counting from the valence-band top, the study from r²SCAN+rVV10's energies, in the same gap, has (+2/0) at 0.09 eV; (0/−2) at 1.47 eV.", "At a charge of 0, it has 3 Sb at 2.67 to 3.22 Å, where S had 3 Sb at 2.53 to 3.23 Å. At a charge of −2, it has 2 Sb at 2.55 to 3.08 Å, where S had 2 Sb at 2.54 Å (of which 1 Sb is now 3.37 Å away), and lies 0.3 Å off the site, and 2 Sb atoms have moved 0.7 to 0.9 Å off their sites. At a charge of +2, it has 1 S at 2.25 Å and 1 Sb at 2.75 Å, where S had 2 Sb at 2.54 Å (of which 1 Sb is now 2.88 Å away), and lies 0.5 Å off the site, and one S atom has moved 0.9 Å towards the defect's site.", "That near the valence-band top, and at so high a charge, (+2/0) may not lie in the gap at all, given the error of the correction for the cell's size. That near the conduction-band bottom, and at so high a charge, (0/−2) may not lie in the gap at all, given the error of the correction for the cell's size."]}, "run_times": {"this_property": ["Our DFT code, r²SCAN single point, 2 runs (40 atoms): 12 s (12 k-points) and 31 s (45 k-points) on 16 vCPUs (AMD EPYC).", "Our DFT code, r²SCAN single point with band energies, 6 runs (40 atoms): from 18 s (12 k-points, bands at 15 k-points) to 62 s (12 k-points, bands at 69 k-points) on 16 vCPUs (AMD EPYC), summing to 3.8 min.", "Our DFT code, HSE06 single point with band energies (40 atoms, 6 k-points, bands at 5 k-points): 7.8 min on 32 vCPUs (AMD EPYC).", "Our DFT code, r²SCAN DFPT Γ-point phonons, permittivity and Born charges with their ground state (40 atoms, 24 k-points, further k-points of its own for the field's response): 13 min on 16 vCPUs (AMD EPYC).", "Our DFT code, r²SCAN DFPT Γ-point phonons with their ground state (40 atoms, 90 k-points): 33 min on 16 vCPUs (AMD EPYC).", "pydefect, finite-size charge corrections, 21 runs: 2 to 4 s each on 4 vCPUs (AMD EPYC), summing to 72 s.", "Its runs, timed or not, include those on the perfect crystal, and the semilocal search for the defect's structures."]}}